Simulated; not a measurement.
{"formula": "CsRb3Zn2H8", "space_group": "P-3m1", "property": "band gap", "method": {"name": "HSE06, without phonons or spin–orbit coupling, but for the values that name the coupling", "program": "dft", "known_error": "In our tests on 150 semiconductors to which it gave 1 to 4 eV, HSE06 missed the measured gap by 0.3 eV on average, and was up to about 1 eV too narrow in ionic ones."}, "values": {"band_gap_eV": 3.99, "gap_type": "direct", "valence_top_at": "Γ", "conduction_bottom_at": "Γ", "least_direct_gap_eV": 3.99, "band_gap_with_spin_orbit_eV": 3.98}, "structure": {"cell": {"a": 5.943, "c": 9.827}, "sites": [["Cs", "1a", 0, 0, 0], ["Rb", "1b", 0, 0, 0.5], ["Rb", "2d", "1/3", "2/3", 0.2752], ["Zn", "2d", "1/3", "2/3", 0.7122], ["H", "2d", "1/3", "2/3", 0.5463], ["H", "6i", 0.1819, 0.8181, 0.7645]], "relaxed_in": "r²SCAN", "starting_structure": "a calculated one from the Alexandria database"}, "ground_state": {"method": "r²SCAN", "program": "dft", "energy_above_hull_meV_per_atom": 52, "band_gap_eV": 3.35, "magnetic_order": "none"}, "notes_on_the_results": {"notes": ["The gap with spin–orbit coupling is HSE06's, less the 0.01 eV that the coupling takes from the gap in r²SCAN on this structure."]}, "run_times": {"this_property": ["HSE06 single point with band energies (14 atoms, 36 k-points, bands at 3 k-points): 27 s on 16 vCPUs (Intel Xeon).", "r²SCAN+SOC single point with band energies (14 atoms, 36 k-points, with a search for the band edges over many further k-points): 7 s on 16 vCPUs (Intel Xeon).", "Together these used 9.1 vCPU-minutes.", "Of these, the runs added for a study of the band edges with spin–orbit coupling (methods run: r²SCAN+SOC) used 1.9 vCPU-minutes.", "A calculation may also rest on runs that weren't added for it."]}}